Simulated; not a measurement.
{"formula": "Y3Ir2Zn9", "space_group": "Immm", "property": "Bader charges", "method": {"name": "r²SCAN, with Bader's analysis of the density", "program": "our DFT code", "known_error": "In our tests on over 100 crystals, our DFT code's and VASP's mean charges of an element differed by 0.01 e in the median, and by about 0.3 e at most, in perchlorates, where our DFT code's match a calculation with all the electrons."}, "notes": ["Sites are numbered by element in the order of the structure's list, and are given only where an element's atoms differ by 0.05 e or more.", "A Bader charge is not an oxidation state: in a salt it's usually smaller, and in an alloy it also counts how the atoms share the space.", "Our own script averages the atoms' charges, and gives any maximum of the density on a bond between two like atoms of a non-metal or metalloid to those atoms.", "Electrons between the atoms, as in an electride, count as an atom's unless the density has a maximum there.", "The values leave out spin–orbit coupling."], "structure": {"cell": {"a": 4.243, "b": 8.874, "c": 12.785}, "sites": [["Y", "2a", 0, 0, 0], ["Y", "4i", 0, 0, 0.3081], ["Ir", "4h", 0, 0.1903, 0.5], ["Zn", "2d", 0.5, 0, 0.5], ["Zn", "8l", 0, 0.2788, 0.1266], ["Zn", "8l", 0, 0.3592, 0.3348]], "relaxed_in": "r²SCAN", "starting_structure": "a calculated one from the Alexandria database"}, "values": {"mean_charges_e": {"Y": 1.68, "Ir": -1.36, "Zn": -0.26}, "charges_of_unlike_sites_e": {"Zn1": 0.13, "Zn2": -0.24, "Zn3": -0.37}, "mean_basin_volumes_Å3": {"Y": 15.5, "Ir": 23.2, "Zn": 16.4}}, "ground_state": {"method": "r²SCAN", "program": "our DFT code", "energy_above_hull_meV_per_atom": 33, "magnetic_order": "none"}, "run_times": {"this_property": ["Our DFT code, r²SCAN single point with Bader charges (14 atoms, 400 k-points): 19 s on 16 vCPUs (AMD EPYC)."]}}